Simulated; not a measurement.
{"formula": "CaBi2S4", "space_group": "Pnma", "property": "relaxed structure and formation energy", "method": {"name": "r²SCAN+rVV10", "program": "dft", "known_error": "On compounds with a large volume per atom in our tests, it missed measured formation enthalpies by 0.06 eV per atom and volumes by 1.7% on average. Its competing phases and elements may have used one too. Put on one zero, their energies agreed within 0.13 meV per atom in nine of ten, but about one magnetic run in fifty ended in another state."}, "notes": ["A learned potential took the relaxation's first steps, and DFT finished it. No distortion of lower symmetry was looked for, except any that an order of spins or orbitals brings, so the crystal may be unstable against one.", "The values with spin–orbit coupling rest on a further run, with no atom moved. All the others leave it out. In our tests on four compounds of Pb, formation energies lay 0.12 eV per atom below measured enthalpies on average without the coupling, and 0.03 below with it.", "The hull is built from a list of measured and predicted phases of these elements, in the same method. Most of those were relaxed by a learned potential and then loosely by DFT, which in a few left the potential's cell as it was.", "Without spin–orbit coupling, which lowers free atoms of Tl, Pb, Bi and Po, the cohesive energy is too high.", "A label such as Bi1 counts that element's sites, in the structure's order.", "The formation energy is relative to fcc Ca, rhombohedral Bi and orthorhombic S₈.", "Our list of phases has no other structure of this formula, so none was compared.", "Without spin–orbit coupling, the gap in r²SCAN+rVV10 of a compound of Pb, Bi or Po can be far wider than the real one, as it is in PbTe and Bi₂Te₃.", "With spin–orbit coupling a gap in r²SCAN+rVV10 is usually too narrow, so it needn't be nearer the real one than the gap without."], "structure": {"cell": {"a": 13.52, "b": 3.936, "c": 13.21}, "sites": [["Ca", "4c", 0.125, 0.25, 0.0944], ["Bi", "4c", 0.3491, 0.25, 0.311], ["Bi", "4c", 0.3919, 0.25, 0.9226], ["S", "4c", 0.0339, 0.25, 0.894], ["S", "4c", 0.2558, 0.25, 0.4889], ["S", "4c", 0.2949, 0.25, 0.7427], ["S", "4c", 0.4794, 0.25, 0.1283]], "relaxed_in": "r²SCAN+rVV10", "before_relaxation": {"source": "a calculated one from the Alexandria database", "space_group": "Pnma", "cell": {"a": 13.627, "b": 3.976, "c": 13.373}, "sites": [["Ca", "4c", 0.1246, 0.25, 0.0919], ["Bi", "4c", 0.3486, 0.25, 0.3104], ["Bi", "4c", 0.3921, 0.25, 0.9225], ["S", "4c", 0.0339, 0.25, 0.8939], ["S", "4c", 0.2559, 0.25, 0.4876], ["S", "4c", 0.2938, 0.25, 0.7422], ["S", "4c", 0.4787, 0.25, 0.1259]]}}, "values": {"formation_energy_eV_per_atom": -1.011, "energy_above_hull_meV_per_atom": 23, "cohesive_energy_eV_per_atom": 3.81, "band_gap_eV": 1.77, "gap_is_direct": false, "least_direct_gap_eV": 1.82, "density_g_per_cm3": 5.54, "volume_Å3_per_atom": 25.11, "magnetic_order": "none", "formation_energy_with_spin_orbit_eV_per_atom": -0.915, "band_gap_with_spin_orbit_eV": 1.13, "least_direct_gap_with_spin_orbit_eV": 1.18, "dimensions_of_bonding": 3, "is_polar": false, "nearest_neighbours_Å": {"Bi–S": 2.67, "Ca–S": 2.9}, "neighbours": {"Ca": "7 S (2 at 2.90, 3 at 2.92 and 2 at 2.98 Å)", "Bi1 and Bi2": "6 S at 2.67 to 2.99 Å [BiS₆ octahedron, uneven bonds, angles 84 to 98°]", "S1": "2 Bi at 2.75 Å and 3 Ca at 2.92 Å", "S2 and S3": "3 Bi at 2.67 to 2.94 Å and 2 Ca at 2.90 to 2.98 Å", "S4": "4 Bi (2 at 2.71, 1 at 2.96 and 1 at 2.99 Å)"}, "shortest_distances_of_other_pairs_Å": {"Ca–Bi": 3.93, "Ca–Ca": 3.94, "Bi–Bi": 3.94}, "lowest_mixture_of_other_formulas": [{"formula": "Bi2S3", "space_group": "Pnma", "share_of_atoms": 0.714, "formation_energy_eV_per_atom": -0.454, "structure_is_from": "the Materials Project"}, {"formula": "CaS", "space_group": "Fm-3m", "share_of_atoms": 0.286, "formation_energy_eV_per_atom": -2.485, "structure_is_from": "the Materials Project"}], "energy_above_that_mixture_meV_per_atom": 23}, "notes_on_the_results": {"notes": ["Through its 7 S, Ca shares faces with 2 Ca, edges with 2 Ca and 5 Bi, and corners with 8 Bi. Through its 6 S, Bi1 shares edges with 4 Ca and 4 Bi, and corners with 4 Ca and 3 Bi (Bi–S–Bi 120 to 125°). Through its 6 S, Bi2 shares edges with 1 Ca and 6 Bi, and corners with 4 Ca and 3 Bi (Bi–S–Bi 120 to 125°).", "No moments survive from a start with parallel spins.", "The band gap is indirect, from a point near k = (0, 0.12, 0) to a point near k = (0.33, 0, 0). At their nearest, the two edges' k-points lie 0.25 Å⁻¹ apart. The least direct gap lies at a point near k = (0.26, 0, 0). Here k is in the reciprocal axes of the conventional cell."]}, "run_times": {"relaxation_and_ground_state": ["The learned potential PET-MAD, first guess at the structure, which DFT may not use (28 atoms): 13 s on 4 vCPUs (AMD EPYC).", "r²SCAN+rVV10 single point, 2 runs (28 atoms): 12 s (12 k-points, spin-polarised) and 15 s (56 k-points) on 16 vCPUs (AMD EPYC).", "r²SCAN+rVV10 single point (28 atoms, 12 k-points): 23 s on 4 vCPUs (AMD EPYC).", "r²SCAN+rVV10 relaxation (28 atoms, 12 k-points, 8 steps): 19 s on 16 vCPUs (AMD EPYC).", "r²SCAN+rVV10 single point with band energies, 3 runs (28 atoms, 12 k-points): from 14 s (bands at 17 k-points) to 33 s (bands at 65 k-points) on 16 vCPUs (AMD EPYC), summing to 69 s.", "r²SCAN+rVV10+SOC single point with band energies, 2 runs (28 atoms, 12 k-points): 47 s (bands at 16 k-points) and 58 s (with a search for the band edges over many further k-points) on 16 vCPUs (AMD EPYC).", "Together these used 61 vCPU-minutes."]}}